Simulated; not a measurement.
{"formula": "CeHg", "space_group": "Pm-3m", "property": "Bader charges", "method": {"name": "r²SCAN, with Bader's analysis of the density", "program": "our DFT code", "known_error": "In our tests on over 100 crystals, our DFT code's and VASP's mean charges of an element differed by 0.01 e in the median, and by about 0.3 e at most, in perchlorates, where our DFT code's match a calculation with all the electrons."}, "notes": ["A Bader charge is not an oxidation state: in a salt it's usually smaller, and in an alloy it also counts how the atoms share the space.", "Our own script averages the atoms' charges, and gives any maximum of the density on a bond between two like atoms of a non-metal or metalloid to those atoms.", "Electrons between the atoms, as in an electride, count as an atom's unless the density has a maximum there.", "The values leave out spin–orbit coupling.", "The remaining notes are on the crystal's structure and ground state.", "A real form can lie above another if it is made at high pressure or temperature. DFT can also misrank two forms, as r²SCAN puts rutile above anatase, and hcp Co above bcc.", "r²SCAN leaves the 4f electron of trivalent Ce at the Fermi level, which can make an insulator a metal. A partly filled 4f shell has several states in r²SCAN, and a calculation can end in one that is up to 0.1 eV per atom above the lowest.", "r²SCAN can give a metal moments that are too large, or that the real one lacks, and can choose the wrong order."], "caution": "The crystal's structure or ground state is in some doubt; see the notes after the results.", "structure": {"cell": {"a": 3.855}, "sites": [["Ce", "1a", 0, 0, 0], ["Hg", "1b", 0.5, 0.5, 0.5]], "relaxed_in": "r²SCAN", "starting_structure": "a measured one from the Crystallography Open Database"}, "values": {"mean_charges_e": {"Ce": 1.31, "Hg": -1.31}, "mean_basin_volumes_Å3": {"Ce": 24.2, "Hg": 33.0}}, "ground_state": {"method": "r²SCAN", "program": "our DFT code", "energy_above_hull_meV_per_atom": 69, "magnetic_order": "antiferromagnetic", "kind_of_order_is_decided_in_this_method": false}, "notes_on_the_results": {"notes": ["The remaining notes are on the crystal's structure and ground state.", "The crystal lies 69 meV per atom above another structure of this formula, one from the Materials Project in space group Pm-3m, which starts out like this one and relaxes to a lower minimum.", "The magnetic order is undecided, since the states that were compared may fill their orbitals differently.", "An earlier run with moments ended about 68 meV per atom below the ground state that is given, in a state of the electrons that the final runs didn't find again. So the crystal's energy is probably too high by about that, and the differences between its magnetic orders are in doubt.", "In its magnetic order, a distortion strains the crystal by up to 1.0%, which is averaged out in the structure that is given."]}, "run_times": {"this_property": ["Our DFT code, r²SCAN single point with Bader charges (4 atoms, 1,728 k-points, spin-polarised): 1.8 min on 4 vCPUs (AMD EPYC)."]}}